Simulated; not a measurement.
{"property": "hyperfine couplings of a paramagnetic defect, as ESR and ENDOR would see them", "host": "α-quartz SiO₂", "formula": "SiO2", "defect": "Al on a site of Si next to Ge on a site of Si", "symbol": "Al_Si–Ge_Si", "charge": 0, "spin_S": "1/2", "method": "Every coupling is calculated by DFT, and not measured, in the plane-wave PAW program VASP 6.6.1 (a patched build), with the tensors as in Szász, Hornos, Marsman and Gali (Phys. Rev. B 88, 075202). Each is under its method's name: the screened hybrid HSE06; DD-PBE0, an unscreened hybrid with a share of 1/ε∞ = 0.417 of exact exchange (with ε∞ from r²SCAN in our DFT code); the meta-GGA r²SCAN; or the GGA PBEsol. With less exact exchange a trapped carrier tends to spread further. The cell has 144 sites, on r²SCAN's lattice from our DFT code, with the Γ point alone, a cutoff of 400 eV and the PAW files Al_GW, Ge_d_GW, O and Si_GW. The starting structure and the spin came from an earlier search over sites, shapes and spins, in r²SCAN and HSE06 in our DFT code. HSE06 relaxed it at that spin, aiming at forces under 0.05 eV/Å. Each method was then made self-consistent at that one structure and spin, from HSE06's orbitals. The contact term includes VASP's perturbative term for the core's polarisation at O, which VASP finds with a GGA's potential in every method. It leaves out the frozen core's polarisation at Al, Ge and Si. The calculation is scalar-relativistic, with no spin–orbit coupling, and so has no g shift and no orbital term. It has no vibrations either. Nuclear spins, moments and abundances are from EasySpin's table, after Stone (IAEA INDC(NDS)-0658 and 0650).", "lab_check": "For nuclei other than transition-metal guests' own, the method passed its check against 73 measured couplings of 45 centres: HSE06's median error in a coupling's size was 7%, with 65 within 30%. DD-PBE0's was 7%, r²SCAN's 10% and PBEsol's 19%. HSE06's median error in 16 measured quadrupole couplings' sizes was 8%, and 58 of 71 centres had the point group of their source's model. Signs weren't checked, and many of the measured values were read from abstracts or from others' tables. Another 8 measured centres have no finished calculation.", "known_error": "In tests in HSE06 on a few centres, the largest coupling of the atom with the most spin changed by up to 7% in a cell twice as large (5 centres, in SiC, AlN, Si₃N₄ and HfO₂), by up to 3% with a higher cutoff and finer grids (9 centres), and by under 1% when relaxed further (10). In the first two of those tests, weaker couplings changed by up to 11% and 6%. All of those were at the Γ point. For five more centres in smaller cells of InGaZnO₄, In₂O₃ and ZnO, three of them at a mean-value point, the higher cutoff and finer grids changed none by over 4%. In narrower gaps the spin reaches further, and the errors are larger: for Se⁺ in Si, in PBEsol, 512 sites on a mesh changed the nearest Si's coupling by about 20%, and a weaker one by over a factor of two. Each PAW file was tested on a few small radicals or free ions, against all-electron X2C in PySCF in the same functional, with the coupling's operator by our own code. Each isotope below has VASP's error in a for the worst test with s-like spin, and for the worst with pure p or d spin, whose a comes from polarisation alone, where there was such a test. Those errors are percentages of the all-electron HSE06 value, and a positive one lies on the side away from zero. With p or d spin, much of r²SCAN's and PBEsol's difference from HSE06 in a is this error in the core's treatment, so b and the atoms' spins compare the functionals more fairly. The field gradients weren't tested in that way. Quadrupole couplings of B, Zn, Ga, Ge and In may be somewhat off. Searching 61 defects again, with three times the random moves, found a lower state at 7 of their 183 stable charges (4%).", "definitions": "Couplings are for H = S·A·I, with the state's whole spin S, and include the sign of the isotope's magnetic moment. The isotropic part a is the contact term. The axial part b is half of the dipolar principal value of largest size, so an axial tensor has a + 2b along its axis and a − b across it. At g = 2, 28.0 MHz splits a line by 1 mT. Vzz is the electric field gradient's principal value of largest size, and η is |Vxx − Vyy|/|Vzz|. In the methods other than HSE06, b and Vzz are from the principal values whose axes lie nearest to HSE06's. An atom's spin is the net spin, in electrons, of all the space that is nearer to it than to any other atom, so a vacancy's is shared among its neighbours. The parts by angular momentum are those within its PAW sphere, which misses much of a diffuse orbital and can take in some of a neighbour's. Places are in Å from the defect's middle. They and the axes are in the Cartesian frame of the primitive cell below. A small v is a vacancy.", "notes": ["DD-PBE0 gathers the spin more tightly, and has a force of 1.0 eV/Å at this structure. In a host that screens so weakly HSE06 can still spread a hole too far.", "The quadrupole coupling of Al may be somewhat too small, through its PAW file."], "structure_in_HSE06": {"in_words": "One Al lies on a 4-fold site of Si, with 4 O at 1.69 to 1.84 Å. One Ge lies on a 4-fold site of Si, with 4 O at 1.71 to 1.80 Å. Those two atoms are 3.34 Å apart.", "atoms_as_element_x_y_z_spin": ["Al -0.46 1.29 0.96 -0.01", "Ge 0.46 -1.29 -0.96 -0.01", "O 1.15 1.33 1.47 0.01", "O -1.03 2.65 0.13 0.05", "O -0.57 -2.51 -1.55 0.00", "O -1.51 0.54 2.08 0.14", "O 1.39 -0.59 -2.21 0.03", "O 1.44 -1.81 0.34 0.01", "O -0.64 -0.01 -0.34 0.76"]}, "spin_on_all_atoms_by_element": {"HSE06": {"Al": -0.01, "Ge": -0.01, "O": 1.02, "Si": 0.0}, "DD-PBE0": {"Al": -0.01, "Ge": -0.01, "O": 1.02, "Si": 0.0}, "r²SCAN": {"Al": -0.01, "Ge": -0.01, "O": 1.03, "Si": -0.01}, "PBEsol": {"Al": -0.01, "Ge": -0.01, "O": 1.02, "Si": 0.0}}, "isotopes": {"²⁷Al": {"I": "5/2", "γ/2π_MHz/T": 11.103, "Q_barn": 0.1466, "natural_abundance_percent": 100.0, "tests_on_radicals": {"with s-like spin": {"all_electron_a_in_HSE06_MHz": 640, "VASP's_error_percent": {"HSE06": -1, "r²SCAN": -5, "PBEsol": 0}}, "with pure p spin": {"all_electron_a_in_HSE06_MHz": -118, "VASP's_error_percent": {"HSE06": 4, "r²SCAN": 11, "PBEsol": -4}}, "VASP's_error_in_b_in_HSE06_percent": 0}}, "⁷³Ge": {"I": "9/2", "γ/2π_MHz/T": -1.49, "Q_barn": -0.19, "natural_abundance_percent": 7.73, "tests_on_radicals": {"with s-like spin": {"all_electron_a_in_HSE06_MHz": -209, "VASP's_error_percent": {"HSE06": -3, "r²SCAN": -4, "PBEsol": 0}}, "with pure p spin": {"all_electron_a_in_HSE06_MHz": -60.2, "VASP's_error_percent": {"HSE06": -12, "r²SCAN": -18, "PBEsol": 1}}, "VASP's_error_in_b_in_HSE06_percent": -1}}, "¹⁷O": {"I": "5/2", "γ/2π_MHz/T": -5.774, "Q_barn": -0.0256, "natural_abundance_percent": 0.038, "tests_on_radicals": {"with s-like spin": {"all_electron_a_in_HSE06_MHz": -275, "VASP's_error_percent": {"HSE06": 3, "r²SCAN": 15, "PBEsol": 6}}, "with pure p spin": {"all_electron_a_in_HSE06_MHz": -58.8, "VASP's_error_percent": {"HSE06": 5, "r²SCAN": 69, "PBEsol": 19}}, "VASP's_error_in_b_in_HSE06_percent": 2}}, "²⁹Si": {"I": "1/2", "γ/2π_MHz/T": -8.465, "natural_abundance_percent": 4.6832, "tests_on_radicals": {"with s-like spin": {"all_electron_a_in_HSE06_MHz": -416, "VASP's_error_percent": {"HSE06": 1, "r²SCAN": -5, "PBEsol": 2}}, "with pure p spin": {"all_electron_a_in_HSE06_MHz": -145, "VASP's_error_percent": {"HSE06": 3, "r²SCAN": -15, "PBEsol": 8}}, "VASP's_error_in_b_in_HSE06_percent": -1}}}, "about_the_shells": "No symmetry was imposed on the runs. The approximate point group has those of the crystal's operations that keep the nearby atoms within 0.07 Å (0.2 Å in a flexible network, if its bonds match), and the main spins and their couplings within 15%, in HSE06 or on a mesh if one was run. Spins and tensors are averaged over it, since the supercell and its k-point often have less symmetry than the defect. Where they split like nuclei by more than that, the group found is too low. A shell is the nuclei of one element that lie about as far from the defect's middle and whose principal values match within about 5% of the largest, by symmetry or by chance. Its values are their mean, and its place, neighbours and axis are those of one of them. Only the defect's own atoms, those with the most spin and the most strongly coupled are given, and none that lies nearly as close to the defect's image in the next cell. The values are for one frozen structure, whose spin can be gathered on fewer atoms than ESR finds. A real centre that hops or tunnels between like distortions shows their average, and one on another of the host's sites may differ.", "approximate_point_group": "C1", "shells": [{"nucleus": "²⁷Al", "count": 1, "role": "the defect's own", "place_Å": "-0.46 1.29 0.96", "from_the_nearest_atom_with_the_most_spin_Å": 1.84, "neighbours": "4 O at 1.69 to 1.84 Å", "spin_on_each_atom": {"HSE06": -0.013, "DD-PBE0": -0.01, "r²SCAN": -0.013, "PBEsol": -0.009}, "spin_in_its_sphere_in_HSE06": {"s": -0.003, "p": -0.007, "d": -0.004}, "isotropic_a_MHz": {"HSE06": -24.3, "DD-PBE0": -22.0, "r²SCAN": -26.4, "PBEsol": -23.2}, "axial_b_MHz": {"HSE06": 0.79, "DD-PBE0": 1.18, "r²SCAN": 0.39, "PBEsol": 0.3}, "principal_values_in_HSE06_MHz": [-25.3, -24.8, -22.7], "axis_of_b_in_HSE06": "0.05 0.71 0.71", "quadrupole_coupling_eQVzz/h_MHz": {"HSE06": 15.6, "DD-PBE0": 16.9, "r²SCAN": 13.9, "PBEsol": 13.3}, "η_in_HSE06": 0.37}, {"nucleus": "⁷³Ge", "count": 1, "role": "the defect's own", "place_Å": "0.46 -1.29 -0.96", "from_the_nearest_atom_with_the_most_spin_Å": 1.8, "neighbours": "4 O at 1.71 to 1.80 Å", "spin_on_each_atom": {"HSE06": -0.008, "DD-PBE0": -0.009, "r²SCAN": -0.009, "PBEsol": -0.005}, "spin_in_its_sphere_in_HSE06": {"s": -0.005, "p": -0.012, "d": 0.003}, "isotropic_a_MHz": {"HSE06": 15.7, "DD-PBE0": 17.2, "r²SCAN": 14.6, "PBEsol": 11.7}, "axial_b_MHz": {"HSE06": 0.32, "DD-PBE0": 0.46, "r²SCAN": 0.3, "PBEsol": 0.19}, "principal_values_in_HSE06_MHz": [16.3, 15.5, 15.2], "axis_of_b_in_HSE06": "-0.44 0.84 0.31", "quadrupole_coupling_eQVzz/h_MHz": {"HSE06": -31.5, "DD-PBE0": -38.4, "r²SCAN": -24.4, "PBEsol": -19.7}, "η_in_HSE06": 0.11}, {"nucleus": "¹⁷O", "count": 1, "role": "the one with the most spin in HSE06", "place_Å": "-0.64 -0.01 -0.34", "neighbours": "1 Ge at 1.80 Å and 1 Al at 1.84 Å", "spin_on_each_atom": {"HSE06": 0.757, "DD-PBE0": 0.901, "r²SCAN": 0.602, "PBEsol": 0.484}, "spin_in_its_sphere_in_HSE06": {"s": 0.011, "p": 0.609}, "isotropic_a_MHz": {"HSE06": -44.1, "DD-PBE0": -61.7, "r²SCAN": -68.2, "PBEsol": -16.1}, "core's_part_of_a_in_HSE06_MHz": 96.8, "axial_b_MHz": {"HSE06": -115, "DD-PBE0": -134, "r²SCAN": -91.7, "PBEsol": -71.5}, "principal_values_in_HSE06_MHz": [-273, 71.5, 69.3], "axis_of_b_in_HSE06": "-0.38 -0.59 0.71", "quadrupole_coupling_eQVzz/h_MHz": {"HSE06": -11.3, "DD-PBE0": -14.2, "r²SCAN": -8.06, "PBEsol": -5.31}, "η_in_HSE06": 0.84}, {"nucleus": "¹⁷O", "count": 1, "place_Å": "-1.51 0.54 2.08", "from_the_nearest_atom_with_the_most_spin_Å": 2.63, "neighbours": "1 Si at 1.60 Å and 1 Al at 1.71 Å", "spin_on_each_atom": {"HSE06": 0.141, "DD-PBE0": 0.06, "r²SCAN": 0.183, "PBEsol": 0.188}, "spin_in_its_sphere_in_HSE06": {"s": 0.003, "p": 0.124}, "isotropic_a_MHz": {"HSE06": -19.2, "DD-PBE0": -16.9, "r²SCAN": -25.9, "PBEsol": -10.3}, "core's_part_of_a_in_HSE06_MHz": 19.8, "axial_b_MHz": {"HSE06": -23.9, "DD-PBE0": -11.1, "r²SCAN": -29.8, "PBEsol": -29.0}, "principal_values_in_HSE06_MHz": [-66.9, 4.88, 4.47], "axis_of_b_in_HSE06": "0.10 0.63 0.77", "quadrupole_coupling_eQVzz/h_MHz": {"HSE06": 3.12, "DD-PBE0": 2.38, "r²SCAN": 3.38, "PBEsol": 3.36}, "η_in_HSE06": 0.97}, {"nucleus": "¹⁷O", "count": 1, "place_Å": "-1.03 2.65 0.13", "from_the_nearest_atom_with_the_most_spin_Å": 2.72, "neighbours": "1 Si at 1.59 Å and 1 Al at 1.69 Å", "spin_on_each_atom": {"HSE06": 0.054, "DD-PBE0": 0.025, "r²SCAN": 0.088, "PBEsol": 0.102}, "spin_in_its_sphere_in_HSE06": {"s": 0.001, "p": 0.048}, "isotropic_a_MHz": {"HSE06": -2.94, "DD-PBE0": -2.28, "r²SCAN": -8.24, "PBEsol": -2.33}, "core's_part_of_a_in_HSE06_MHz": 7.8, "axial_b_MHz": {"HSE06": -9.46, "DD-PBE0": -4.93, "r²SCAN": -14.5, "PBEsol": -15.7}, "principal_values_in_HSE06_MHz": [-21.9, 6.7, 6.34], "axis_of_b_in_HSE06": "-0.35 0.69 0.64", "quadrupole_coupling_eQVzz/h_MHz": {"HSE06": -3.43, "DD-PBE0": -3.73, "r²SCAN": -2.92, "PBEsol": -2.9}, "η_in_HSE06": 0.57}, {"nucleus": "¹⁷O", "count": 1, "place_Å": "1.39 -0.59 -2.21", "from_the_nearest_atom_with_the_most_spin_Å": 2.82, "neighbours": "1 Si at 1.62 Å and 1 Ge at 1.71 Å", "spin_on_each_atom": {"HSE06": 0.032, "DD-PBE0": 0.024, "r²SCAN": 0.04, "PBEsol": 0.043}, "spin_in_its_sphere_in_HSE06": {"p": 0.03}, "isotropic_a_MHz": {"HSE06": 1.0, "DD-PBE0": -0.26, "r²SCAN": -1.1, "PBEsol": 0.87}, "core's_part_of_a_in_HSE06_MHz": 5.01, "axial_b_MHz": {"HSE06": -6.24, "DD-PBE0": -5.03, "r²SCAN": -7.25, "PBEsol": -7.24}, "principal_values_in_HSE06_MHz": [-11.5, 7.35, 7.13], "axis_of_b_in_HSE06": "0.72 -0.44 -0.53", "quadrupole_coupling_eQVzz/h_MHz": {"HSE06": -7.02, "DD-PBE0": -7.2, "r²SCAN": -6.63, "PBEsol": -6.56}, "η_in_HSE06": 0.4}, {"nucleus": "²⁹Si", "count": 1, "place_Å": "-2.98 0.77 2.67", "from_the_nearest_atom_with_the_most_spin_Å": 3.89, "neighbours": "4 O at 1.60 to 1.62 Å", "spin_on_each_atom": {"HSE06": -0.001, "DD-PBE0": 0.0, "r²SCAN": -0.002, "PBEsol": -0.001}, "spin_in_its_sphere_in_HSE06": {"s": -0.001, "p": -0.001, "d": 0.001}, "isotropic_a_MHz": {"HSE06": 7.31, "DD-PBE0": 2.5, "r²SCAN": 11.1, "PBEsol": 9.92}, "axial_b_MHz": {"HSE06": -0.68, "DD-PBE0": -0.48, "r²SCAN": -0.64, "PBEsol": -0.62}, "principal_values_in_HSE06_MHz": [8.12, 7.86, 5.96], "axis_of_b_in_HSE06": "0.94 -0.04 -0.34"}, {"nucleus": "²⁹Si", "count": 1, "place_Å": "-2.04 3.13 -1.00", "from_the_nearest_atom_with_the_most_spin_Å": 3.5, "neighbours": "4 O at 1.59 to 1.62 Å", "spin_on_each_atom": {"HSE06": -0.001, "DD-PBE0": -0.001, "r²SCAN": -0.002, "PBEsol": -0.001}, "spin_in_its_sphere_in_HSE06": {"p": -0.001}, "isotropic_a_MHz": {"HSE06": 2.41, "DD-PBE0": 1.32, "r²SCAN": 4.35, "PBEsol": 4.36}, "axial_b_MHz": {"HSE06": -0.32, "DD-PBE0": -0.33, "r²SCAN": -0.3, "PBEsol": -0.29}, "principal_values_in_HSE06_MHz": [2.78, 2.68, 1.77], "axis_of_b_in_HSE06": "-0.47 0.82 -0.33"}], "agreement_between_methods": {"about": "Each is against HSE06. The overlap is 1 − Σ|s − s′|/Σ(|s| + |s′|) over all atoms, and is 1 where their spins are the same. The counts and the mean are over the shells above that have a principal value of 5 MHz or more in HSE06, and the mean is of the changes' sizes, in the principal value whose axis lies nearest to that of HSE06's largest.", "DD-PBE0": {"overlap_of_the_atoms'_spins": 0.86, "shells_with_the_same_sign_of_a": "6 of 7", "same_strongest_shell": true, "mean_change_in_the_largest_principal_value_percent": 28}, "r²SCAN": {"overlap_of_the_atoms'_spins": 0.85, "shells_with_the_same_sign_of_a": "6 of 7", "same_strongest_shell": true, "mean_change_in_the_largest_principal_value_percent": 29}, "PBEsol": {"overlap_of_the_atoms'_spins": 0.74, "shells_with_the_same_sign_of_a": "7 of 7", "same_strongest_shell": true, "mean_change_in_the_largest_principal_value_percent": 26}}, "host_crystal": {"space_group": "P3_221", "primitive_cell_Å": ["4.9192 0.0000 0.0000", "-2.4596 4.2602 0.0000", "0.0000 0.0000 5.4160"], "supercell_matrix": [[-2, 1, 0], [-2, -3, 0], [2, 1, 2]], "nearest_image_Å": 13}, "run_times": ["a rough start in PBEsol or PBEsol+U, an HSE06 relaxation, and the couplings in HSE06 and then in the three other methods, in VASP (144 atoms): 4,522 s on 16 vCPUs (AMD EPYC)."]}